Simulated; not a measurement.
{"formula": "Na2FeInO4", "space_group": "P2/m", "property": "magnetic ordering temperature, exchange couplings and magnons", "method": {"name": "r²SCAN+U (U = 2.5 eV on Fe) fit to collinear orders' energies, with a classical Monte Carlo", "program": "The DFT code and UppASD 6.0.2", "known_error": "On oxides and fluorides with a U it was mostly too low, and came within a quarter of the measured ordering temperature for 7 of 9 in our first test but only 1 of 11 in a second, where it gave 0.1 to 2 times the measured one, and it was far too high for a ferromagnetic iodide."}, "notes": ["The couplings are from the energies of collinear orders, with the relaxed crystal held. 26 runs were made, in cells of up to 32 atoms. The k-meshes have 24 to 60 points.", "The Curie–Weiss temperature is much rougher than an ordering temperature, and can have the wrong sign where couplings compete.", "A coupling's neighbours are the number of such pairs that an atom of its first site has, on average.", "With the same couplings, quantum spins S would have mean-field and Curie–Weiss temperatures (S + 1)/S times as large as these classical ones.", "With a U the couplings and magnons may still be too strong. Classical spins order too low, which can hide that in the temperature.", "The remaining notes are on the crystal's structure and ground state.", "In our tests on oxides, the gap in r²SCAN with a U missed measured ones by 0.5 eV on average, and was about as often too wide as too narrow.", "r²SCAN+U can choose the wrong magnetic order, or give one to a crystal that really has none."], "caution": "Some of these results are doubtful; see the notes after them.", "structure": {"cell": {"a": 5.449, "b": 3.137, "c": 5.69, "beta": 108.66}, "sites": [["Na", "1a", 0, 0, 0], ["Na", "1e", 0.5, 0.5, 0], ["Fe", "1f", 0, 0.5, 0.5], ["In", "1g", 0.5, 0, 0.5], ["O", "2m", 0.2227, 0, 0.7061], ["O", "2n", 0.2488, 0.5, 0.2898]], "relaxed_in": "r²SCAN+U (U = 2.5 eV on Fe)", "starting_structure": "a calculated one from the Alexandria database"}, "values": {"neel_temperature_K": 13, "mean_field_temperature_K": 34, "curie_weiss_temperature_K": -3.5, "model_keeps_the_order": true, "magnon_bandwidth_meV": 7.8, "fastest_magnon_speed_km_per_s": 1.5, "mean_spins_with_what_they_induce_μB": {"Fe": 5.0}, "chief_couplings": [{"pair": "Fe–Fe", "distance_Å": 3.14, "neighbours": 2, "spins": "parallel", "J_meV": 3.74}, {"pair": "Fe–Fe", "distance_Å": 5.45, "neighbours": 2, "spins": "opposed", "J_meV": -0.1}, {"pair": "Fe–Fe", "distance_Å": 5.69, "neighbours": 2, "spins": "opposed", "J_meV": 0.02}, {"pair": "Fe–Fe", "distance_Å": 6.28, "neighbours": 2, "spins": "parallel", "J_meV": -1.51}, {"pair": "Fe–Fe", "distance_Å": 6.28, "neighbours": 4, "spins": "opposed", "J_meV": -1.0}, {"pair": "Fe–Fe", "distance_Å": 6.5, "neighbours": 4, "spins": "opposed", "J_meV": -0.18}, {"pair": "Fe–Fe", "distance_Å": 6.5, "neighbours": 2, "spins": "parallel", "J_meV": -0.16}, {"pair": "Fe–Fe", "distance_Å": 7.22, "neighbours": 4, "spins": "parallel", "J_meV": -0.04}]}, "ground_state": {"method": "r²SCAN+U", "program": "dft", "energy_above_hull_meV_per_atom": 26, "magnetic_order": "antiferromagnetic"}, "notes_on_the_results": {"notes": ["They are fitted to E = −Σ J e·e over pairs of unit vectors, so a positive J favours parallel spins. There are 8 couplings, out to 7.2 Å, which take in those of longer bonds. The fit misses the energies by 0.02 meV per spin, where those energies span 12 meV per spin.", "All of one atom's couplings add up to: Fe +8.85 meV. In such a sum each counts as positive where it favours this order. In the model, parallel spins lie 4.9 meV per spin above this order, with the structure held.", "This order isn't quite stable in the model, but cooling it in UppASD finds nothing that is lower by a thousandth of its energy.", "In one direction its order has next to no stiffness, since its layers or chains are hardly coupled or since couplings cancel, and a lone layer or chain of such spins never quite orders. So the Monte Carlo's figure is only an estimate: the temperature at which the order spreads across the finite sample that was simulated, or across one of its layers. Whether and where the real crystal orders would depend on its anisotropy and on quantum fluctuations, which are left out.", "The magnons are from linear spin-wave theory without anisotropy. The long waves' speed in the slowest direction couldn't be settled.", "The remaining notes are on the crystal's structure and ground state.", "In rougher runs, whose k-points may differ, another magnetic order lies only 3.0 meV per Fe above the one that is given, and has a gap in r²SCAN+U that is about 0.4 eV wider."]}, "run_times": {"this_property": ["r²SCAN+U single point, 14 runs (16 atoms, spin-polarised): from 21 s to 29 s (both of those: 48 k-points) on 4 vCPUs (Intel Xeon), summing to 5.9 min.", "r²SCAN+U single point, 12 runs (32 atoms, spin-polarised): from 4 s (24 k-points) to 16 s (36 k-points) on 16 vCPUs, summing to 2.3 min.", "UppASD, classical Heisenberg Monte Carlo temperature scan with the model's ground state and spin waves (2 spins and 22 couplings per cell, supercells of some thousands of spins): 19 s on 16 vCPUs (Intel Xeon).", "Together these used 66 vCPU-minutes."]}}